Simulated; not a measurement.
{"material": "Fd-3m LaNi₂(111) on Pmmn TaNi₃(100)", "family": "joints between two conductors", "design": {"substrate": "TaNi3", "film": "LaNi2", "fit": 1}, "method": "One abrupt interface between two stoichiometric slabs in vacuum, at 0 K, with the film strained to the substrate. Indices are on the axes of each space group's standard setting. Each crystal was relaxed beforehand in r²SCAN+rVV10 in VASP. The learned potential PET-MAD ranked its faces and endings, and with D3 chose the arrangement, and but for magnetic metals and some other magnets set the film's thinning and inner displacements and each slab's far face, which DFT holds as they are. r²SCAN+rVV10 in our DFT code (PAW, 480 eV, dipole correction) relaxed up to 6 Å on each side of the interface, and the same atoms of each slab alone, for up to three pairs of endings. The values are those of the pair with the highest work of separation less the cost of its two cuts, which is the potential's less what the bare slabs gain in DFT. That pair's bare film is then compared, by its shape, with a table, made once beforehand, of the substrates that this library's calculations relaxed for the same cut of its face. Here the most like of them lies clearly above the lowest in a cell that tiles this one, of those with no more paired anions. So the film is also started from that lowest slab, strained to fit, and relaxed and run in the same way as the search's. It ends 0.21 J/m² lower, so the work of separation, the film's bare levels and the contact potential are that film's.", "check_against_measurements": {"summary": "The works were compared with published values for 30 pairs. The 6 pairs of solid elements, whose values rest on estimated surface energies, were 0.27 J/m² off (root mean square), but the 24 of a metal on a carbide, nitride or boride, mostly measured as liquid drops and then raised by 28% (the median by which the solid metals' calculated surface energies exceed their liquids' measured surface tensions), were 1.3 J/m² too high on average, and their differences hardly beat predicting none (1.15 against 1.26 J/m²). The work functions of 41 faces, nearly all of elements, were 0.31 eV off, and 0.11 eV too low on average. Works between other compounds, and the distance, are unchecked. About a fifth of the library was added after this comparison: most of its magnets, ordered alloys and semimetals, every crystal of over 24 atoms, and those with Pr, Nd or a noble gas.", "properties": {"work of separation": {"bar": "missed, with an error in a change of 1.18 J/m², against a bar of 0.45 and 1.44 for predicting no change", "least_change_taken_as_resolved": "1.45 J/m²"}, "contact potential": {"bar": "missed, with an error in a change of 0.41 eV, against a bar of 0.30 and 0.82 for predicting no change", "least_change_taken_as_resolved": "0.45 eV"}}}, "warnings": ["Nothing tests how far the two crystals would react in time, or whether this interface could be grown. Other faces, endings or oxygen contents can give very different values."], "caution": "Some of these results are doubtful; see the notes after them.", "substrate": {"formula": "TaNi3", "space_group": "Pmmn", "lattice_lengths_A": [4.198, 5.043, 4.493], "face": "(100)", "cells_in_the_ending": 1, "outer_planes_before_relaxing": "TaNi₃, TaNi₃ at 2.1 Å", "on_the_relaxed_bare_face": "each element's outermost atom lies at a depth of 0.0 Å for Ni and 0.1 Å for Ta", "bare_work_function_eV": 4.98}, "film": {"formula": "LaNi2", "space_group": "Fd-3m", "lattice_lengths_A": [7.277, 7.277, 7.277], "face": "(111)", "cells_in_the_ending": 1, "outer_planes_before_relaxing": "Ni, La at 0.5 Å, Ni₃ at 2.1 Å", "on_the_relaxed_bare_face": "each element's outermost atom lies at a depth of 0.0 Å for La and 0.7 Å for Ni", "note": "The lattice lengths are the unstrained crystal's, and the bare levels the strained film's.", "bare_work_function_eV": 3.2}, "fit": "2 cells of LaNi₂(111) on 2 of TaNi₃(100), with [10-1] along [010], in 45.3 Å² and 84 atoms; the film is strained by +0.8% and −2.0% in the plane and +0.8% along its normal", "values": {"work_of_separation_J_per_m2": null, "shortest_distance_across_A": 2.51, "contact_potential_eV": -1.78}, "standard_errors": {}, "definitions": {"work_of_separation_J_per_m2": "The energy to part the interface into two relaxed slabs, with the film still strained.", "shortest_distance_across_A": "The shortest distance between an atom of the substrate and one of the film.", "contact_potential_eV": "The film's work function less the substrate's, on the bare faces that join."}, "search": ["TaNi₃ ends, before relaxing and in one cell of its face, in TaNi₃, TaNi₃ at 2.1 Å", "LaNi₂ ends, before relaxing and in one cell of its face, in Ni, La at 0.5 Å, Ni₃ at 2.1 Å"], "other_endings": ["with LaNi₂ ending in La, Ni₃ at 1.6 Å, the search's own cells rank 0.95 J/m² behind in the same DFT, and that pair was taken no further"], "bonding": "shortest distance across 2.51 Å (La–Ni, the film's atom first); contacts within 1.17 times their covalent radii and 0.7 Å of both atoms' shortest: La–Ni 8.8 per nm² at 2.51–3.21 Å, Ni–Ni 8.8 per nm² at 2.54–2.57 Å, Ni–Ta 4.4 per nm² at 2.55 Å", "structure": {"cell_A": [[0.0, 5.043, 0.0], [-8.986, 0.0, 0.0], [0.0, 0.0, 38.4]], "symbols": "Ta Ni Ni Ni Ta Ni Ni Ni Ta Ni Ni Ni Ta Ni Ni Ni Ta Ni Ni Ni Ta Ni Ni Ni Ta Ni Ni Ni Ta Ni Ni Ni Ta Ni Ni Ni Ta Ni Ni Ni Ta Ni Ni Ni Ta Ni Ni Ni La Ni Ni Ni La Ni La Ni Ni Ni La Ni La Ni Ni Ni La Ni La Ni Ni Ni La Ni La Ni Ni Ni La Ni La Ni Ni Ni La Ni", "substrate_atoms": 48, "positions_from_the_learned_potential_A": [[-0.69, 0.0, 7.07], [-0.76, 2.52, 7.0], [-2.97, 3.75, 7.01], [-2.97, 1.3, 7.01], [-3.82, 2.52, 9.06], [-3.7, 0.0, 9.07], [-1.53, 3.79, 9.08], [-1.53, 1.26, 9.08], [-0.68, 0.0, 11.17], [-0.81, 2.52, 11.17], [-2.96, 3.79, 11.16], [-2.96, 1.26, 11.16], [-3.81, 2.53, 13.25], [-3.67, 0.0, 13.26], [-1.54, 3.77, 13.26], [-1.54, 1.26, 13.26], [-0.67, 5.01, 15.34], [-0.79, 2.52, 15.34], [-2.95, 3.82, 15.39], [-2.99, 1.28, 15.34], [-3.82, 2.54, 17.42], [-3.77, 0.01, 17.53], [-1.54, 3.77, 17.51], [-1.55, 1.22, 17.28], [-5.18, 0.0, 7.07], [-5.26, 2.52, 7.0], [-7.47, 3.75, 7.01], [-7.47, 1.3, 7.01], [-8.31, 2.52, 9.06], [-8.2, 0.0, 9.07], [-6.02, 3.79, 9.08], [-6.02, 1.26, 9.08], [-5.17, 0.0, 11.17], [-5.3, 2.52, 11.17], [-7.45, 3.79, 11.16], [-7.45, 1.26, 11.16], [-8.31, 2.51, 13.25], [-8.17, 5.04, 13.26], [-6.03, 3.78, 13.26], [-6.04, 1.27, 13.26], [-5.16, 0.03, 15.34], [-5.29, 2.52, 15.34], [-7.48, 3.76, 15.34], [-7.44, 1.22, 15.39], [-8.31, 2.5, 17.43], [-8.26, 5.03, 17.53], [-6.04, 3.82, 17.28], [-6.03, 1.26, 17.51], [-2.98, 3.8, 31.4], [-5.22, 5.03, 29.87], [-5.22, 2.53, 29.86], [-2.93, 1.26, 29.86], [-2.95, 3.78, 28.28], [-5.96, 3.78, 27.75], [-4.48, 1.26, 27.24], [-6.73, 2.52, 25.68], [-6.72, 0.0, 25.67], [-4.47, 3.78, 25.67], [-4.47, 1.26, 24.08], [-2.99, 3.79, 23.61], [-5.99, 3.77, 22.98], [-3.76, 2.58, 21.49], [-3.76, 0.02, 21.53], [-6.03, 1.34, 21.52], [-6.08, 4.01, 19.77], [-4.54, 1.36, 19.56], [-7.48, 1.27, 31.4], [-0.72, 2.51, 29.87], [-0.72, 0.01, 29.86], [-7.43, 3.78, 29.86], [-7.45, 1.26, 28.28], [-1.47, 1.26, 27.75], [-8.97, 3.78, 27.24], [-2.23, 5.04, 25.68], [-2.23, 2.52, 25.67], [-8.96, 1.26, 25.67], [-8.96, 3.79, 24.08], [-7.49, 1.25, 23.61], [-1.5, 1.27, 22.98], [-8.25, 5.02, 21.53], [-8.25, 2.46, 21.49], [-1.54, 3.7, 21.52], [-1.6, 1.03, 19.77], [-0.04, 3.68, 19.55]], "relaxed_positions_A": [[-0.69, 0.0, 7.07], [-0.76, 2.52, 7.0], [-2.97, 3.75, 7.01], [-2.97, 1.3, 7.01], [-3.82, 2.52, 9.06], [-3.7, 0.0, 9.07], [-1.53, 3.79, 9.08], [-1.53, 1.26, 9.08], [-0.68, 0.0, 11.17], [-0.81, 2.52, 11.17], [-2.96, 3.79, 11.16], [-2.96, 1.26, 11.16], [-3.8, 2.53, 13.26], [-3.66, 0.0, 13.26], [-1.53, 3.77, 13.27], [-1.52, 1.26, 13.27], [-0.65, 5.01, 15.35], [-0.78, 2.53, 15.34], [-2.94, 3.81, 15.4], [-2.98, 1.28, 15.35], [-3.82, 2.54, 17.44], [-3.75, 0.01, 17.55], [-1.53, 3.78, 17.52], [-1.55, 1.24, 17.29], [-5.18, 0.0, 7.07], [-5.26, 2.52, 7.0], [-7.47, 3.75, 7.01], [-7.47, 1.3, 7.01], [-8.31, 2.52, 9.06], [-8.2, 0.0, 9.07], [-6.02, 3.79, 9.08], [-6.02, 1.26, 9.08], [-5.17, 0.0, 11.17], [-5.3, 2.52, 11.17], [-7.45, 3.79, 11.16], [-7.45, 1.26, 11.16], [-8.29, 2.51, 13.26], [-8.15, 5.04, 13.26], [-6.02, 3.78, 13.27], [-6.02, 1.27, 13.27], [-5.15, 0.03, 15.35], [-5.27, 2.52, 15.34], [-7.47, 3.76, 15.35], [-7.43, 1.23, 15.4], [-8.32, 2.5, 17.44], [-8.24, 5.03, 17.55], [-6.04, 3.8, 17.29], [-6.02, 1.26, 17.52], [-3.05, 3.79, 31.44], [-5.28, 5.03, 29.9], [-5.28, 2.53, 29.9], [-2.99, 1.26, 29.9], [-3.02, 3.78, 28.32], [-6.03, 3.78, 27.78], [-4.54, 1.26, 27.27], [-6.79, 2.52, 25.71], [-6.78, -0.0, 25.71], [-4.53, 3.78, 25.7], [-4.52, 1.26, 24.11], [-3.04, 3.78, 23.62], [-6.05, 3.77, 23.01], [-3.79, 2.57, 21.51], [-3.8, 0.0, 21.56], [-6.07, 1.32, 21.54], [-6.09, 4.03, 19.79], [-4.55, 1.37, 19.58], [-7.54, 1.27, 31.44], [-0.79, 2.51, 29.9], [-0.78, 0.01, 29.9], [-7.49, 3.78, 29.9], [-7.51, 1.26, 28.32], [-1.53, 1.26, 27.78], [-9.04, 3.78, 27.27], [-2.29, 5.04, 25.71], [-2.29, 2.52, 25.71], [-9.02, 1.26, 25.7], [-9.01, 3.78, 24.11], [-7.54, 1.26, 23.62], [-1.56, 1.27, 23.01], [-8.29, 5.04, 21.56], [-8.28, 2.47, 21.51], [-1.58, 3.72, 21.54], [-1.59, 1.01, 19.79], [-0.05, 3.68, 19.58]], "largest_force_eV_per_A": 0.015}, "notes_on_the_results": {"warnings": ["Alone, the slab of LaNi₂ has rearranged, moving an atom of La by 3.2 Å. Its bare levels are that slab's, and the work is measured against it.", "The joined cell is the search's own, and wasn't started again from the lower bare film, so it may not be the lowest. A lower one would have a higher work, and could have another line-up and dipole.", "The comparison with measurements had each search's own bare slabs and joined cell, so it doesn't test a work that is found this way."], "why_null": "Values of work_of_separation_J_per_m2 that aren't known to be sound are left out."}, "run_times": ["structure search with the learned potential PET-MAD and D3 (84 atoms): 180 s on 16 vCPUs (AMD EPYC).", "r²SCAN+rVV10 relaxation of a slab in our DFT code, 3 runs (48 to 84 atoms): 58 to 244 s each on 16 vCPUs (AMD EPYC).", "r²SCAN+rVV10 single point of a slab in our DFT code, 3 runs (48 to 84 atoms): 85 to 286 s each on 16 vCPUs (AMD EPYC, Intel Xeon).", "r²SCAN+rVV10 relaxation of a slab in our DFT code, 2 runs (36 atoms): 110 to 140 s each on 16 vCPUs (AMD EPYC).", "r²SCAN+rVV10 single point of a slab in our DFT code, 2 runs (36 atoms): 197 to 259 s each on 16 vCPUs (AMD EPYC, Intel Xeon).", "r²SCAN+rVV10 relaxation of the film that starts from the table's slab in our DFT code (36 atoms): 324 s on 16 vCPUs (Intel Xeon).", "r²SCAN+rVV10 single point of the film that starts from the table's slab in our DFT code (36 atoms): 347 s on 16 vCPUs (Intel Xeon)."]}